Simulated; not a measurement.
{"material": "PtAl₂ on AlAs(001)", "family": "metallic compounds on III–V and II–VI semiconductors", "design": {"semiconductor": "AlAs", "face": "(001)", "contact": "PtAl2"}, "name": "PtAl₂ on AlAs(001)", "semiconductor": "AlAs", "semiconductor_face": "(001)", "contact": "PtAl2", "contact_structure": "relaxed from COD 9009032", "contact_space_group": "Fm-3m", "spin": "none, so any magnetic order is left out", "terminating_element": null, "segregated_element": null, "method": "Periodic cells of alternating semiconductor and contact, each with two interfaces and its own orientation of the contact, which takes the strain. The learned potential PET-MAD chose each cell's endings and arrangement. Our DFT code then relaxed all but the semiconductor's middle in r²SCAN (PAW, 480 eV). A barrier joins r²SCAN's Fermi level to the bulk's HSE06 band edges through the electrostatic potential in that middle, with spin–orbit coupling in the valence edge. It and the interface energy are means of the cell's two interfaces. The interface energy is against the bulk semiconductor and the strained contact, whose strain energy is the learned potential's, at the chemical potentials given, which are in the middle of any range that is left free, and against the pure element for any added atoms. That with no reservoir has each cell at the potentials that favour it least, of those that the two crystals allow. A relaxation has settled once its forces are under 0.12 eV/Å and the next step promises under 0.03 eV, or once they are under 0.35 eV/Å and two steps have gained under 0.03 eV.", "check_against_measurements": {"summary": "This method failed its comparison with measurements on such contacts. Against 47 published barriers of cleanly laid contacts on III–V crystals, nearly all pure metals and two on an antimony-covered face, it was 0.30 eV off (root mean square), and 0.19 eV too low on average. The difference between two contacts on one crystal was 0.22 eV off, which is worse than the 0.17 eV of predicting none, though the difference between two semiconductors under one metal did beat that. These compounds, the ordered alloys and interface energies are unchecked. So these values are this method's, and aren't known to be a real contact's.", "properties": {}}, "notes": ["arsenic's chemical potential is against its layers as r²SCAN relaxed them, which lie much further apart than in grey arsenic", "every interface is clean and at 0 K; the search lets the outer 3 to 4 Å of each crystal mix, which for a reactive metal can take up most or all of the contact, as that may be only 11 Å thick", "the search is short and can miss the lowest arrangement, and the barriers have no image lowering or band bending", "the k-mesh is shifted to leave out the zone's centre, so states at a band's very edge aren't sampled; a negative barrier means that the Fermi level lies in the band, and its size is rough", "VASP supplied the band edges' small steps from the k-mesh to the true extrema, and the spin–orbit shift"], "electron_barrier_eV": 0.72, "hole_barrier_eV": 1.28, "hse06_band_gap_eV": 1.99, "interface_energy_J_per_m2": 1.12, "interface_energy_with_no_reservoir_J_per_m2": 1.32, "values_are": "means over the cells", "cells_without_a_result": 0, "barrier_standard_error_eV": 0.27, "barrier_standard_error_is": "from these cells' scatter", "chemical_potentials_against_the_elements_eV": {"Al": -0.63, "As": -0.63, "Pt": -1.65}, "cells": [{"contact_face": "(100)", "contact_strains_percent": [-3.9, -3.9], "area_angstrom2": 64.4, "formula": "Al70As36Pt16", "electron_barrier_eV": 0.2, "hole_barrier_eV": 1.79, "interface_energy_J_per_m2": 0.99, "k_mesh": [4, 4, 1], "largest_force_eV_per_angstrom": 0.048, "relaxation_settled": true, "thickest_mixed_layer_angstrom": 0.0, "contact_atoms": 54, "contact_atoms_over_3.6_angstrom_from_the_semiconductors": 40, "structure_from_the_learned_potential": {"lattice_angstrom": [[8.028, 0.0, 0.0], [0.0, 8.028, 0.0], [1.992, -2.009, 38.519]], "species": ["Al", "Al", "Al", "Al", "Al", "Al", "Al", "Al", "Pt", "Pt", "Pt", "Pt", "Al", "Al", "Al", "Al", "Al", "Al", "Al", "As", "As", "As", "As", "Al", "Al", "Al", "Al", "As", "As", "As", "As", "Al", "Al", "Al", "Al", "As", "As", "As", "As", "Al", "Al", "Al", "Al", "As", "As", "As", "As", "Al", "Al", "Al", "Al", "As", "As", "As", "As", "Al", "Al", "Al", "Al", "As", "As", "As", "As", "Al", "Al", "Al", "Al", "As", "As", "As", "As", "Al", "Al", "Al", "Al", "As", "As", "As", "As", "Al", "Al", "Al", "Al", "As", "As", "As", "As", "Al", "Al", "Al", "Al", "Al", "Al", "Al", "Pt", "Pt", "Pt", "Pt", "Al", "Al", "Al", "Al", "Al", "Al", "Al", "Al", "Pt", "Pt", "Pt", "Pt", "Al", "Al", "Al", "Al", "Al", "Al", "Al", "Al", "Pt", "Pt", "Pt", "Pt"], "cartesian_positions_angstrom": [[2.018, 2.013, -16.18], [6.032, 6.026, -16.127], [4.053, 8.017, -16.132], [6.032, 2.013, -16.118], [8.008, 8.017, -16.132], [8.009, 4.032, -16.131], [4.052, 4.033, -16.13], [2.018, 6.026, -16.162], [2.016, -0.003, -14.598], [2.015, 4.027, -14.597], [6.029, 8.022, -14.472], [6.029, 4.031, -14.471], [2.015, 2.011, -13.254], [6.027, 2.013, -13.179], [6.029, 6.026, -13.142], [0.091, 7.94, -13.061], [3.939, 7.94, -13.058], [0.09, 4.098, -13.059], [3.939, 4.102, -13.058], [8.031, 2.0, -11.431], [4.007, 2.003, -11.432], [8.028, 6.014, -11.406], [4.014, 6.018, -11.405], [2.006, 6.026, -9.959], [6.021, 6.019, -9.944], [2.005, 2.01, -9.92], [6.017, 2.006, -9.912], [2.006, 4.026, -8.54], [2.006, 8.022, -8.538], [6.019, 8.019, -8.534], [6.02, 4.019, -8.534], [8.023, -0.001, -7.088], [4.016, -0.0, -7.088], [4.016, 4.014, -7.088], [8.024, 4.016, -7.088], [4.012, 6.02, -5.693], [4.011, 2.006, -5.694], [8.028, 6.02, -5.692], [8.03, 2.007, -5.695], [6.021, 2.007, -4.257], [6.021, 6.021, -4.257], [2.007, 2.007, -4.257], [2.007, 6.021, -4.257], [6.021, 4.014, -2.838], [6.021, 0.0, -2.838], [2.007, 4.014, -2.838], [2.007, 0.0, -2.838], [0.0, 0.0, -1.419], [0.0, 4.014, -1.419], [4.014, 0.0, -1.419], [4.014, 4.014, -1.419], [0.0, 2.007, 0.0], [0.0, 6.021, 0.0], [4.014, 2.007, 0.0], [4.014, 6.021, 0.0], [2.007, 6.021, 1.419], [2.007, 2.007, 1.419], [6.021, 6.021, 1.419], [6.021, 2.007, 1.419], [2.007, 0.0, 2.838], [2.007, 4.014, 2.838], [6.021, 0.0, 2.838], [6.021, 4.014, 2.838], [4.014, 4.014, 4.257], [4.014, 0.0, 4.257], [8.028, 4.014, 4.257], [8.028, 0.0, 4.257], [4.014, 6.021, 5.692], [4.014, 2.006, 5.692], [8.027, 6.023, 5.694], [8.027, 2.004, 5.695], [6.019, 2.011, 7.087], [6.02, 6.018, 7.086], [2.008, 2.011, 7.087], [2.007, 6.018, 7.086], [6.015, 4.015, 8.534], [2.019, 4.014, 8.533], [6.013, 8.028, 8.538], [2.015, 8.027, 8.537], [0.004, 4.015, 9.907], [0.001, 8.027, 9.916], [4.017, 4.013, 9.944], [4.013, 8.028, 9.953], [4.012, 2.003, 11.407], [4.015, 6.023, 11.405], [-0.0, 2.004, 11.43], [0.0, 6.024, 11.432], [5.934, 1.925, 13.056], [2.093, 1.925, 13.058], [5.934, 6.099, 13.058], [2.096, 6.101, 13.06], [4.013, 4.012, 13.143], [8.027, 4.014, 13.182], [8.025, 8.026, 13.256], [6.006, 4.013, 14.474], [2.018, 4.014, 14.476], [6.005, 8.027, 14.594], [2.015, 8.028, 14.595], [4.01, 8.028, 16.167], [5.999, 5.992, 16.127], [8.024, 4.014, 16.117], [5.999, 2.036, 16.127], [2.022, 5.992, 16.129], [2.022, 2.035, 16.129], [4.011, 4.014, 16.142], [8.024, 8.027, 16.166], [4.011, 2.026, 17.727], [4.011, 6.001, 17.727], [8.024, 2.011, 17.687], [8.024, 6.016, 17.688], [4.01, 4.014, 19.293], [4.011, 8.028, 19.26], [8.024, 4.014, 19.23], [8.024, 8.028, 19.248], [6.024, 2.001, 19.26], [6.024, 6.028, 19.26], [1.997, 2.001, 19.259], [1.997, 6.028, 19.259], [1.989, 8.029, 20.827], [1.974, 4.015, 20.801], [6.03, 8.029, 20.827], [6.044, 4.014, 20.801]]}, "structure_relaxed_in_r2scan": {"lattice_angstrom": [[8.028, 0.0, 0.0], [0.0, 8.028, 0.0], [1.997, -2.011, 38.688]], "species": ["Al", "Al", "Al", "Al", "Al", "Al", "Al", "Al", "Pt", "Pt", "Pt", "Pt", "Al", "Al", "Al", "Al", "Al", "Al", "Al", "As", "As", "As", "As", "Al", "Al", "Al", "Al", "As", "As", "As", "As", "Al", "Al", "Al", "Al", "As", "As", "As", "As", "Al", "Al", "Al", "Al", "As", "As", "As", "As", "Al", "Al", "Al", "Al", "As", "As", "As", "As", "Al", "Al", "Al", "Al", "As", "As", "As", "As", "Al", "Al", "Al", "Al", "As", "As", "As", "As", "Al", "Al", "Al", "Al", "As", "As", "As", "As", "Al", "Al", "Al", "Al", "As", "As", "As", "As", "Al", "Al", "Al", "Al", "Al", "Al", "Al", "Pt", "Pt", "Pt", "Pt", "Al", "Al", "Al", "Al", "Al", "Al", "Al", "Al", "Pt", "Pt", "Pt", "Pt", "Al", "Al", "Al", "Al", "Al", "Al", "Al", "Al", "Pt", "Pt", "Pt", "Pt"], "cartesian_positions_angstrom": [[2.01, 2.011, -16.266], [6.024, 6.024, -16.231], [4.051, 8.013, -16.216], [6.024, 2.011, -16.196], [7.997, 8.013, -16.216], [7.997, 4.036, -16.216], [4.05, 4.036, -16.216], [2.01, 6.025, -16.267], [2.01, -0.041, -14.66], [2.01, 4.062, -14.66], [6.024, 8.027, -14.536], [6.024, 4.022, -14.536], [2.01, 2.011, -13.431], [6.024, 2.011, -13.26], [6.024, 6.024, -13.25], [0.087, 7.949, -13.102], [3.933, 7.95, -13.102], [0.087, 4.098, -13.102], [3.933, 4.099, -13.102], [8.03, 2.009, -11.418], [4.013, 2.01, -11.419], [8.028, 6.024, -11.413], [4.016, 6.024, -11.413], [2.008, 6.023, -9.97], [6.022, 6.022, -9.946], [2.008, 2.009, -9.924], [6.022, 2.008, -9.909], [2.007, 4.027, -8.529], [2.007, 8.018, -8.529], [6.021, 8.021, -8.513], [6.021, 4.023, -8.513], [8.03, -0.001, -7.097], [4.012, -0.001, -7.097], [4.012, 4.017, -7.097], [8.03, 4.017, -7.097], [4.013, 6.022, -5.675], [4.012, 2.008, -5.679], [8.029, 6.021, -5.675], [8.03, 2.008, -5.679], [6.021, 2.007, -4.257], [6.021, 6.021, -4.257], [2.007, 2.007, -4.257], [2.007, 6.021, -4.257], [6.021, 4.014, -2.838], [6.021, 0.0, -2.838], [2.007, 4.014, -2.838], [2.007, 0.0, -2.838], [0.0, 0.0, -1.419], [0.0, 4.014, -1.419], [4.014, 0.0, -1.419], [4.014, 4.014, -1.419], [0.0, 2.007, 0.0], [0.0, 6.021, 0.0], [4.014, 2.007, 0.0], [4.014, 6.021, 0.0], [2.007, 6.021, 1.419], [2.007, 2.007, 1.419], [6.021, 6.021, 1.419], [6.021, 2.007, 1.419], [2.007, 0.0, 2.838], [2.007, 4.014, 2.838], [6.021, 0.0, 2.838], [6.021, 4.014, 2.838], [4.014, 4.014, 4.257], [4.014, 0.0, 4.257], [8.028, 4.014, 4.257], [8.028, 0.0, 4.257], [4.012, 6.021, 5.673], [4.013, 2.007, 5.673], [8.026, 6.022, 5.675], [8.026, 2.005, 5.675], [6.018, 2.006, 7.091], [6.018, 6.022, 7.091], [2.007, 2.006, 7.09], [2.007, 6.022, 7.09], [6.013, 4.014, 8.507], [2.01, 4.014, 8.507], [6.006, 8.028, 8.518], [2.016, 8.028, 8.518], [-0.002, 4.014, 9.904], [-0.003, 8.028, 9.907], [4.011, 4.014, 9.934], [4.011, 8.027, 9.956], [4.009, 2.008, 11.395], [4.01, 6.02, 11.395], [-0.004, 2.003, 11.409], [-0.004, 6.025, 11.409], [5.931, 1.929, 13.084], [2.087, 1.929, 13.085], [5.93, 6.097, 13.084], [2.087, 6.098, 13.085], [4.008, 4.013, 13.239], [8.022, 4.013, 13.265], [8.022, 8.026, 13.381], [6.003, 4.013, 14.529], [2.013, 4.013, 14.529], [5.965, 8.027, 14.62], [2.051, 8.027, 14.62], [4.008, 8.027, 16.215], [5.99, 5.99, 16.189], [8.022, 4.013, 16.193], [5.99, 2.037, 16.189], [2.025, 5.99, 16.19], [2.025, 2.037, 16.19], [4.008, 4.013, 16.24], [8.022, 8.027, 16.193], [4.008, 2.01, 17.781], [4.008, 6.016, 17.781], [8.021, 1.997, 17.716], [8.021, 6.029, 17.716], [4.007, 4.013, 19.365], [4.007, 8.027, 19.349], [8.021, 4.013, 19.286], [8.021, 8.027, 19.312], [6.018, 2.002, 19.326], [6.018, 6.024, 19.326], [1.996, 2.002, 19.326], [1.996, 6.024, 19.326], [1.975, 8.027, 20.921], [1.962, 4.013, 20.891], [6.039, 8.027, 20.922], [6.052, 4.013, 20.891]]}}, {"contact_face": "(110)", "contact_strains_percent": [2.0, -3.9], "area_angstrom2": 96.7, "formula": "Al104As49Pt29", "electron_barrier_eV": 1.11, "hole_barrier_eV": 0.89, "interface_energy_J_per_m2": 1.11, "rough_electron_barriers_at_the_semiconductors_upper_and_lower_faces_from_the_field_in_its_middle_eV": [1.16, 1.05], "k_mesh": [4, 2, 1], "largest_force_eV_per_angstrom": 0.052, "relaxation_settled": true, "thickest_mixed_layer_angstrom": 0.0, "contact_atoms": 85, "contact_atoms_over_3.6_angstrom_from_the_semiconductors": 62, "structure_from_the_learned_potential": {"lattice_angstrom": [[8.028, 0.0, 0.0], [0.0, 12.041, 0.0], [2.014, -5.946, 38.161]], "species": ["Al", "Al", "Al", "Al", "Pt", "Pt", "Pt", "Pt", "Al", "Al", "Al", "Al", "Pt", "Pt", "Al", "Al", "Al", "Al", "Al", "Al", "Al", "Al", "Pt", "Pt", "As", "As", "As", "As", "Al", "Al", "Al", "Al", "Al", "Al", "As", "As", "As", "As", "As", "As", "Al", "Al", "Al", "Al", "Al", "Al", "As", "As", "As", "As", "As", "As", "Al", "Al", "Al", "Al", "Al", "Al", "As", "As", "As", "As", "As", "As", "Al", "Al", "Al", "Al", "Al", "Al", "As", "As", "As", "As", "As", "As", "Al", "Al", "Al", "Al", "Al", "Al", "As", "As", "As", "As", "As", "As", "Al", "Al", "Al", "Al", "Al", "Al", "As", "As", "As", "As", "As", "As", "Al", "Al", "Al", "Al", "Al", "Al", "As", "As", "As", "As", "As", "As", "Al", "Al", "Al", "Al", "Al", "Al", "As", "As", "As", "Pt", "Pt", "Pt", "Pt", "Al", "Al", "Al", "Al", "Al", "Al", "Al", "Al", "Pt", "Al", "Al", "Al", "Al", "Pt", "Pt", "Al", "Pt", "Pt", "Al", "Al", "Al", "Al", "Al", "Al", "Al", "Al", "Al", "Al", "Al", "Pt", "Pt", "Pt", "Pt", "Al", "Al", "Al", "Al", "Al", "Al", "Al", "Al", "Pt", "Pt", "Pt", "Pt", "Al", "Al", "Al", "Al", "Al", "Al", "Al", "Al", "Pt", "Pt", "Pt", "Pt"], "cartesian_positions_angstrom": [[1.997, 1.568, -15.287], [6.01, 1.566, -15.287], [1.998, 10.47, -15.287], [6.011, 10.47, -15.288], [4.004, 8.951, -15.106], [8.018, 8.951, -15.106], [4.003, 3.086, -15.107], [8.016, 3.086, -15.107], [1.996, 4.629, -14.942], [1.998, 7.408, -14.946], [6.01, 4.629, -14.939], [6.011, 7.41, -14.942], [6.007, 12.042, -13.39], [1.993, 12.043, -13.39], [4.001, 10.61, -13.25], [8.015, 10.61, -13.25], [4.002, 1.433, -13.247], [8.015, 1.433, -13.247], [8.021, 4.458, -12.793], [4.007, 4.458, -12.793], [4.007, 7.584, -12.788], [8.022, 7.584, -12.788], [1.999, 6.02, -12.738], [6.013, 6.02, -12.736], [4.012, 9.519, -11.133], [8.026, 9.519, -11.133], [4.013, 2.523, -11.134], [8.027, 2.523, -11.134], [1.997, 6.018, -10.273], [6.012, 6.018, -10.271], [6.019, 9.907, -9.821], [2.005, 9.907, -9.821], [2.006, 2.131, -9.824], [6.02, 2.131, -9.824], [2.007, 12.04, -8.559], [6.02, 12.04, -8.559], [2.005, 7.857, -8.518], [6.019, 7.857, -8.517], [2.008, 4.181, -8.519], [6.021, 4.181, -8.518], [4.013, -0.001, -7.112], [8.027, -0.001, -7.112], [8.026, 7.954, -7.098], [4.014, 4.085, -7.099], [8.028, 4.085, -7.099], [4.012, 7.954, -7.098], [4.014, 2.026, -5.712], [4.013, 6.019, -5.626], [4.014, 10.013, -5.712], [8.028, 2.026, -5.712], [8.027, 6.019, -5.626], [8.028, 10.013, -5.712], [6.021, 10.034, -4.257], [6.021, 2.007, -4.257], [6.021, 6.021, -4.257], [2.007, 10.034, -4.257], [2.007, 2.007, -4.257], [2.007, 6.021, -4.257], [6.021, 0.0, -2.838], [6.021, 4.014, -2.838], [6.021, 8.028, -2.838], [2.007, 12.041, -2.838], [2.007, 4.014, -2.838], [2.007, 8.028, -2.838], [0.0, 8.028, -1.419], [0.0, 0.0, -1.419], [0.0, 4.014, -1.419], [4.014, 8.028, -1.419], [4.014, 0.0, -1.419], [4.014, 4.014, -1.419], [0.0, 10.034, 0.0], [0.0, 2.007, 0.0], [0.0, 6.021, 0.0], [4.014, 10.034, 0.0], [4.014, 2.007, 0.0], [4.014, 6.021, 0.0], [2.007, 6.021, 1.419], [2.007, 10.034, 1.419], [2.007, 2.007, 1.419], [6.021, 6.021, 1.419], [6.021, 10.034, 1.419], [6.021, 2.007, 1.419], [2.007, 8.028, 2.838], [2.007, 0.0, 2.838], [2.007, 4.014, 2.838], [6.021, 8.028, 2.838], [6.021, 0.0, 2.838], [6.021, 4.014, 2.838], [4.014, 4.014, 4.257], [4.014, 8.028, 4.257], [4.014, 0.0, 4.257], [8.028, 4.014, 4.257], [8.028, 8.028, 4.257], [8.028, 0.0, 4.257], [4.013, 6.02, 5.666], [4.014, 10.0, 5.668], [4.015, 2.04, 5.686], [8.027, 6.028, 5.68], [8.028, 10.009, 5.682], [8.028, 2.028, 5.727], [2.014, 9.942, 7.084], [6.015, 9.943, 7.084], [6.011, 6.036, 7.088], [2.015, 6.036, 7.089], [2.035, 2.084, 7.136], [5.994, 2.083, 7.138], [2.084, 11.999, 8.375], [5.952, 11.999, 8.377], [2.027, 7.973, 8.595], [5.994, 7.974, 8.593], [6.015, 4.113, 8.604], [2.007, 4.112, 8.604], [0.005, -0.005, 9.597], [4.018, 12.015, 9.867], [8.022, 7.638, 10.027], [4.01, 4.576, 10.041], [-0.004, 4.409, 10.09], [4.012, 7.868, 10.12], [0.004, 10.004, 10.93], [0.012, 2.022, 10.934], [4.026, 2.144, 10.967], [-0.003, 6.04, 12.028], [4.011, 6.092, 12.076], [4.016, 9.008, 12.321], [4.017, 11.954, 12.411], [1.946, 10.534, 12.465], [6.088, 10.533, 12.466], [1.908, 7.574, 12.463], [6.005, 1.653, 12.481], [2.035, 1.651, 12.48], [6.113, 7.561, 12.477], [5.996, 4.664, 12.556], [2.025, 4.669, 12.561], [0.0, 0.075, 12.684], [-0.002, 4.643, 14.5], [0.001, 7.5, 14.506], [4.01, 7.448, 14.519], [4.014, 4.652, 14.532], [6.001, 3.101, 14.532], [2.028, 3.101, 14.53], [4.015, 1.469, 14.572], [2.01, 9.045, 14.57], [6.015, 9.044, 14.57], [4.014, 10.652, 14.636], [0.002, 1.546, 14.666], [-0.0, 10.612, 14.677], [2.003, 4.52, 16.664], [2.005, 10.538, 16.688], [6.022, 4.52, 16.665], [6.022, 10.538, 16.688], [6.011, 1.634, 16.68], [6.025, 7.645, 16.687], [2.015, 1.634, 16.68], [1.999, 7.645, 16.687], [8.026, 0.065, 16.761], [8.026, 6.085, 16.641], [4.013, 0.066, 16.726], [4.012, 6.087, 16.662], [-0.002, 1.515, 18.853], [-0.002, 7.546, 18.766], [4.012, 1.502, 18.838], [4.012, 7.554, 18.773], [4.012, 10.672, 18.844], [4.012, 4.63, 18.767], [-0.002, 10.669, 18.861], [-0.002, 4.629, 18.762], [6.019, 9.118, 18.809], [6.015, 3.06, 18.804], [2.004, 9.119, 18.809], [2.008, 3.06, 18.804], [6.018, 10.572, 20.941], [6.018, 4.524, 20.89], [2.006, 10.572, 20.941], [2.004, 4.523, 20.89], [2.003, 7.658, 20.894], [2.006, 1.612, 20.941], [6.018, 7.658, 20.894], [6.016, 1.612, 20.941], [4.01, 6.091, 20.876], [4.011, 0.07, 21.002], [8.024, 6.089, 20.874], [8.025, 0.072, 21.01]]}, "structure_relaxed_in_r2scan": {"lattice_angstrom": [[8.028, 0.0, 0.0], [0.0, 12.041, 0.0], [2.014, -5.951, 38.163]], "species": ["Al", "Al", "Al", "Al", "Pt", "Pt", "Pt", "Pt", "Al", "Al", "Al", "Al", "Pt", "Pt", "Al", "Al", "Al", "Al", "Al", "Al", "Al", "Al", "Pt", "Pt", "As", "As", "As", "As", "Al", "Al", "Al", "Al", "Al", "Al", "As", "As", "As", "As", "As", "As", "Al", "Al", "Al", "Al", "Al", "Al", "As", "As", "As", "As", "As", "As", "Al", "Al", "Al", "Al", "Al", "Al", "As", "As", "As", "As", "As", "As", "Al", "Al", "Al", "Al", "Al", "Al", "As", "As", "As", "As", "As", "As", "Al", "Al", "Al", "Al", "Al", "Al", "As", "As", "As", "As", "As", "As", "Al", "Al", "Al", "Al", "Al", "Al", "As", "As", "As", "As", "As", "As", "Al", "Al", "Al", "Al", "Al", "Al", "As", "As", "As", "As", "As", "As", "Al", "Al", "Al", "Al", "Al", "Al", "As", "As", "As", "Pt", "Pt", "Pt", "Pt", "Al", "Al", "Al", "Al", "Al", "Al", "Al", "Al", "Pt", "Al", "Al", "Al", "Al", "Pt", "Pt", "Al", "Pt", "Pt", "Al", "Al", "Al", "Al", "Al", "Al", "Al", "Al", "Al", "Al", "Al", "Pt", "Pt", "Pt", "Pt", "Al", "Al", "Al", "Al", "Al", "Al", "Al", "Al", "Pt", "Pt", "Pt", "Pt", "Al", "Al", "Al", "Al", "Al", "Al", "Al", "Al", "Pt", "Pt", "Pt", "Pt"], "cartesian_positions_angstrom": [[2.0, 1.557, -15.278], [6.014, 1.566, -15.275], [2.0, 10.476, -15.278], [6.014, 10.489, -15.28], [4.012, 8.96, -15.101], [8.016, 8.96, -15.101], [4.005, 3.084, -15.097], [8.023, 3.084, -15.097], [2.0, 4.643, -14.935], [2.001, 7.4, -14.94], [6.014, 4.64, -14.928], [6.014, 7.395, -14.929], [6.014, 12.045, -13.392], [2.0, 12.038, -13.394], [4.008, 10.603, -13.218], [8.019, 10.603, -13.218], [4.004, 1.441, -13.218], [8.024, 1.441, -13.218], [8.023, 4.443, -12.798], [4.008, 4.442, -12.798], [4.008, 7.596, -12.801], [8.023, 7.596, -12.801], [2.002, 6.022, -12.758], [6.015, 6.02, -12.752], [4.014, 9.482, -11.118], [8.025, 9.482, -11.118], [4.012, 2.556, -11.116], [8.028, 2.556, -11.116], [2.004, 6.016, -10.273], [6.018, 6.016, -10.267], [6.02, 9.907, -9.832], [2.006, 9.907, -9.834], [2.006, 2.129, -9.831], [6.02, 2.129, -9.834], [2.006, 12.038, -8.579], [6.02, 12.039, -8.58], [2.006, 7.858, -8.514], [6.02, 7.858, -8.512], [2.007, 4.178, -8.513], [6.02, 4.176, -8.511], [4.014, -0.001, -7.13], [8.027, -0.001, -7.13], [8.028, 7.955, -7.097], [4.013, 4.083, -7.096], [8.028, 4.083, -7.096], [4.013, 7.955, -7.097], [4.013, 2.022, -5.713], [4.013, 6.02, -5.624], [4.013, 10.017, -5.713], [8.028, 2.022, -5.713], [8.028, 6.02, -5.624], [8.027, 10.017, -5.713], [6.021, 10.034, -4.257], [6.021, 2.007, -4.257], [6.021, 6.021, -4.257], [2.007, 10.034, -4.257], [2.007, 2.007, -4.257], [2.007, 6.021, -4.257], [6.021, 0.0, -2.838], [6.021, 4.014, -2.838], [6.021, 8.028, -2.838], [2.007, 12.041, -2.838], [2.007, 4.014, -2.838], [2.007, 8.028, -2.838], [0.0, 8.028, -1.419], [0.0, 0.0, -1.419], [0.0, 4.014, -1.419], [4.014, 8.028, -1.419], [4.014, 0.0, -1.419], [4.014, 4.014, -1.419], [0.0, 10.034, 0.0], [0.0, 2.007, 0.0], [0.0, 6.021, 0.0], [4.014, 10.034, 0.0], [4.014, 2.007, 0.0], [4.014, 6.021, 0.0], [2.007, 6.021, 1.419], [2.007, 10.034, 1.419], [2.007, 2.007, 1.419], [6.021, 6.021, 1.419], [6.021, 10.034, 1.419], [6.021, 2.007, 1.419], [2.007, 8.028, 2.838], [2.007, 0.0, 2.838], [2.007, 4.014, 2.838], [6.021, 8.028, 2.838], [6.021, 0.0, 2.838], [6.021, 4.014, 2.838], [4.014, 4.014, 4.257], [4.014, 8.028, 4.257], [4.014, 0.0, 4.257], [8.028, 4.014, 4.257], [8.028, 8.028, 4.257], [8.028, 0.0, 4.257], [4.014, 6.02, 5.664], [4.014, 10.002, 5.66], [4.015, 2.038, 5.68], [8.028, 6.028, 5.675], [8.028, 10.012, 5.677], [8.029, 2.025, 5.719], [2.015, 9.943, 7.081], [6.013, 9.943, 7.081], [6.013, 6.029, 7.092], [2.016, 6.029, 7.092], [2.036, 2.083, 7.137], [5.994, 2.083, 7.137], [2.086, 11.997, 8.378], [5.944, 11.997, 8.377], [2.029, 7.975, 8.589], [6.0, 7.975, 8.589], [6.025, 4.106, 8.609], [2.006, 4.106, 8.609], [0.001, -0.022, 9.59], [4.015, 12.023, 9.872], [8.028, 7.666, 10.035], [4.016, 4.579, 10.035], [0.002, 4.389, 10.113], [4.014, 7.834, 10.102], [0.001, 10.012, 10.954], [-0.002, 2.005, 10.925], [4.012, 2.148, 10.946], [0.002, 6.053, 12.027], [4.016, 6.096, 12.064], [4.015, 9.002, 12.301], [4.017, 11.957, 12.425], [1.942, 10.557, 12.477], [6.09, 10.557, 12.478], [1.895, 7.61, 12.455], [5.991, 1.653, 12.485], [2.038, 1.652, 12.486], [6.135, 7.608, 12.457], [6.011, 4.646, 12.545], [2.021, 4.647, 12.546], [0.003, 0.098, 12.724], [0.001, 4.662, 14.505], [0.002, 7.498, 14.506], [4.015, 7.442, 14.488], [4.015, 4.687, 14.502], [5.996, 3.127, 14.538], [2.034, 3.127, 14.538], [4.015, 1.469, 14.586], [2.029, 9.039, 14.562], [6.002, 9.039, 14.562], [4.016, 10.657, 14.618], [0.002, 1.563, 14.689], [0.002, 10.619, 14.688], [2.002, 4.52, 16.666], [2.003, 10.538, 16.671], [6.027, 4.52, 16.666], [6.027, 10.538, 16.671], [6.018, 1.649, 16.672], [6.04, 7.646, 16.673], [2.012, 1.648, 16.672], [1.99, 7.647, 16.673], [8.029, 0.072, 16.767], [8.029, 6.084, 16.652], [4.015, 0.062, 16.72], [4.015, 6.093, 16.661], [0.0, 1.508, 18.856], [0.0, 7.536, 18.773], [4.014, 1.491, 18.828], [4.014, 7.545, 18.794], [4.014, 10.678, 18.844], [4.014, 4.641, 18.778], [0.0, 10.678, 18.85], [0.0, 4.634, 18.777], [6.021, 9.112, 18.8], [6.013, 3.063, 18.809], [2.007, 9.112, 18.8], [2.015, 3.063, 18.809], [6.017, 10.545, 20.959], [6.024, 4.513, 20.897], [2.01, 10.545, 20.959], [2.003, 4.513, 20.897], [2.009, 7.672, 20.902], [2.006, 1.631, 20.959], [6.018, 7.672, 20.902], [6.021, 1.631, 20.959], [4.014, 6.086, 20.889], [4.014, 0.069, 21.006], [8.027, 6.098, 20.884], [8.027, 0.066, 21.025]]}}, {"contact_face": "(110)", "contact_strains_percent": [2.0, -3.9], "area_angstrom2": 96.7, "formula": "Al104As54Pt28", "electron_barrier_eV": 0.84, "hole_barrier_eV": 1.15, "interface_energy_J_per_m2": 1.25, "k_mesh": [6, 2, 1], "largest_force_eV_per_angstrom": 0.084, "relaxation_settled": true, "thickest_mixed_layer_angstrom": 0.0, "contact_atoms": 84, "contact_atoms_over_3.6_angstrom_from_the_semiconductors": 60, "structure_from_the_learned_potential": {"lattice_angstrom": [[4.014, 4.014, 0.0], [-12.041, 12.041, 0.0], [5.71, -4.341, 39.272]], "species": ["Al", "Al", "Al", "Al", "Pt", "Al", "Pt", "Al", "Pt", "Al", "Pt", "Al", "Al", "Al", "Al", "Pt", "Al", "Pt", "Al", "Al", "Pt", "Pt", "Al", "Al", "As", "As", "As", "As", "As", "As", "Al", "Al", "Al", "Al", "Al", "Al", "As", "As", "As", "As", "As", "As", "Al", "Al", "Al", "Al", "Al", "Al", "As", "As", "As", "As", "As", "As", "Al", "Al", "Al", "Al", "Al", "Al", "As", "As", "As", "As", "As", "As", "Al", "Al", "Al", "Al", "Al", "Al", "As", "As", "As", "As", "As", "As", "Al", "Al", "Al", "Al", "Al", "Al", "As", "As", "As", "As", "As", "As", "Al", "Al", "Al", "Al", "Al", "Al", "As", "As", "As", "As", "As", "As", "Al", "Al", "Al", "Al", "Al", "Al", "As", "As", "As", "As", "As", "As", "Al", "Al", "Al", "Al", "Al", "Al", "As", "As", "As", "As", "As", "As", "Al", "Al", "Pt", "Pt", "Al", "Al", "Pt", "Pt", "Al", "Al", "Al", "Al", "Al", "Pt", "Al", "Pt", "Al", "Pt", "Al", "Pt", "Al", "Al", "Al", "Al", "Al", "Al", "Al", "Al", "Al", "Al", "Al", "Al", "Pt", "Pt", "Pt", "Pt", "Al", "Al", "Al", "Al", "Al", "Al", "Al", "Al", "Pt", "Pt", "Pt", "Pt", "Al", "Al", "Al", "Al", "Al", "Al", "Al", "Al", "Pt", "Pt", "Pt", "Pt"], "cartesian_positions_angstrom": [[-8.608, 13.95, -15.43], [-4.644, 5.992, -15.534], [-7.658, 8.94, -15.476], [-10.656, 11.98, -15.368], [-3.146, 10.458, -15.501], [-2.656, 7.972, -15.48], [-6.134, 13.444, -15.363], [0.362, 5.037, -15.31], [-0.094, 7.546, -15.35], [-5.655, 10.933, -15.411], [2.872, 4.406, -15.211], [-1.558, 2.952, -15.137], [1.505, 3.076, -13.642], [-1.351, 6.404, -13.546], [-4.23, 9.382, -13.525], [-9.529, 12.882, -13.291], [-7.104, 12.357, -13.352], [-3.782, 6.966, -13.417], [-6.215, 7.432, -13.446], [-9.166, 10.446, -13.342], [-6.699, 9.89, -13.308], [-0.632, 4.097, -13.084], [-3.207, 4.169, -12.988], [0.062, 0.334, -12.916], [-8.102, 14.219, -11.566], [-0.003, 6.07, -11.44], [-0.159, 2.225, -11.399], [-8.01, 9.119, -11.298], [-3.85, 10.531, -11.275], [-3.948, 5.865, -11.233], [1.929, 2.053, -10.063], [-6.106, 13.951, -10.062], [-5.985, 9.975, -10.007], [-1.935, 6.064, -9.9], [1.931, 6.064, -9.907], [-5.907, 6.03, -9.826], [-10.046, 12.016, -8.682], [-6.103, 11.994, -8.574], [1.99, 4.008, -8.551], [-2.0, 4.042, -8.485], [-5.933, 8.057, -8.463], [-1.998, 8.037, -8.447], [0.004, -0.015, -7.16], [-4.028, 12.057, -7.149], [-8.096, 12.03, -7.133], [0.01, 3.992, -7.084], [-3.99, 4.024, -7.06], [-3.973, 8.048, -7.013], [-8.044, 10.032, -5.706], [-8.031, 14.041, -5.715], [-4.012, 6.024, -5.65], [-4.012, 10.084, -5.677], [0.011, 1.972, -5.694], [0.004, 6.01, -5.676], [-6.021, 6.021, -4.257], [-6.021, 10.034, -4.257], [-2.007, 2.007, -4.257], [-2.007, 6.021, -4.257], [-10.034, 10.034, -4.257], [2.007, 2.007, -4.257], [-6.021, 8.028, -2.838], [-6.021, 12.041, -2.838], [-2.007, 4.014, -2.838], [-2.007, 8.028, -2.838], [-10.034, 12.041, -2.838], [2.007, 4.014, -2.838], [-4.014, 4.014, -1.419], [-4.014, 8.028, -1.419], [0.0, 0.0, -1.419], [0.0, 4.014, -1.419], [-8.028, 8.028, -1.419], [-8.028, 12.041, -1.419], [-4.014, 6.021, 0.0], [-4.014, 10.034, 0.0], [0.0, 2.007, 0.0], [0.0, 6.021, 0.0], [-8.028, 10.034, 0.0], [-8.028, 14.048, 0.0], [-2.007, 2.007, 1.419], [-2.007, 6.021, 1.419], [-10.034, 10.034, 1.419], [2.007, 2.007, 1.419], [-6.021, 6.021, 1.419], [-6.021, 10.034, 1.419], [-2.007, 4.014, 2.838], [-2.007, 8.028, 2.838], [-10.034, 12.041, 2.838], [2.007, 4.014, 2.838], [-6.021, 8.028, 2.838], [-6.021, 12.041, 2.838], [0.0, 0.0, 4.257], [0.0, 4.014, 4.257], [-8.028, 8.028, 4.257], [-8.028, 12.041, 4.257], [-4.014, 4.014, 4.257], [-4.014, 8.028, 4.257], [0.015, 2.001, 5.675], [-0.003, 6.018, 5.649], [-8.021, 10.037, 5.717], [-7.987, 14.036, 5.694], [-4.067, 6.019, 5.677], [-4.016, 10.051, 5.708], [-2.029, 5.983, 7.008], [2.0, 5.998, 7.057], [-10.006, 14.032, 7.082], [-6.012, 10.107, 7.136], [-6.042, 6.036, 7.149], [-6.003, 14.039, 7.165], [-2.019, 4.009, 8.44], [-2.043, 7.939, 8.463], [1.988, 4.003, 8.474], [-10.012, 12.051, 8.554], [-5.988, 8.113, 8.575], [-5.996, 12.051, 8.698], [-0.012, 7.92, 9.819], [-0.032, 0.06, 9.894], [-0.037, 3.943, 9.881], [-3.968, 7.994, 9.995], [-7.934, 8.122, 10.08], [-8.073, 12.111, 10.087], [0.165, 5.954, 11.213], [-4.551, 5.861, 11.267], [-3.146, 10.015, 11.316], [-8.231, 14.207, 11.412], [-0.021, 2.004, 11.409], [-8.199, 10.106, 11.624], [-6.371, 13.975, 12.973], [1.877, 5.204, 12.924], [1.924, 2.636, 13.071], [-3.915, 8.747, 13.354], [-4.464, 11.194, 13.444], [-1.456, 8.238, 13.428], [-1.011, 5.801, 13.352], [-6.891, 11.542, 13.394], [-6.38, 9.122, 13.435], [-3.42, 6.274, 13.508], [-0.388, 3.378, 13.489], [-9.132, 12.537, 13.696], [3.057, 3.562, 15.126], [-10.446, 11.164, 15.278], [-4.94, 7.671, 15.453], [-1.545, 2.105, 15.278], [0.963, 1.644, 15.289], [-7.451, 8.147, 15.469], [-1.991, 4.662, 15.402], [-4.476, 5.159, 15.479], [-5.99, 12.657, 15.475], [0.008, 6.654, 15.448], [-2.954, 9.669, 15.526], [-7.948, 10.62, 15.537], [-1.472, 8.129, 17.575], [-4.472, 11.177, 17.603], [-7.475, 14.209, 17.442], [1.54, 5.115, 17.428], [-6.483, 9.162, 17.618], [-9.495, 12.174, 17.457], [-0.471, 3.106, 17.398], [-3.474, 6.151, 17.584], [-6.978, 11.691, 17.61], [2.056, 2.634, 17.38], [-0.973, 5.606, 17.549], [-3.981, 8.655, 17.6], [-4.995, 7.636, 19.698], [-7.971, 10.667, 19.721], [1.067, 1.636, 19.528], [-1.977, 4.615, 19.645], [-5.981, 12.68, 19.731], [3.08, 3.637, 19.506], [0.058, 6.636, 19.617], [-2.977, 9.662, 19.705], [-10.476, 11.17, 19.609], [-1.444, 2.121, 19.538], [-4.481, 5.127, 19.682], [-7.494, 8.156, 19.753], [-4.477, 11.162, 21.882], [-7.434, 14.196, 21.782], [1.564, 5.131, 21.655], [-1.462, 8.125, 21.78], [-9.459, 12.174, 21.75], [-0.422, 3.118, 21.659], [-3.466, 6.135, 21.785], [-6.513, 9.157, 21.901], [2.104, 2.638, 21.623], [-0.942, 5.628, 21.725], [-3.992, 8.643, 21.796], [-6.98, 11.667, 21.875]]}, "structure_relaxed_in_r2scan": {"lattice_angstrom": [[4.014, 4.014, 0.0], [-12.041, 12.041, 0.0], [5.721, -4.333, 39.198]], "species": ["Al", "Al", "Al", "Al", "Pt", "Al", "Pt", "Al", "Pt", "Al", "Pt", "Al", "Al", "Al", "Al", "Pt", "Al", "Pt", "Al", "Al", "Pt", "Pt", "Al", "Al", "As", "As", "As", "As", "As", "As", "Al", "Al", "Al", "Al", "Al", "Al", "As", "As", "As", "As", "As", "As", "Al", "Al", "Al", "Al", "Al", "Al", "As", "As", "As", "As", "As", "As", "Al", "Al", "Al", "Al", "Al", "Al", "As", "As", "As", "As", "As", "As", "Al", "Al", "Al", "Al", "Al", "Al", "As", "As", "As", "As", "As", "As", "Al", "Al", "Al", "Al", "Al", "Al", "As", "As", "As", "As", "As", "As", "Al", "Al", "Al", "Al", "Al", "Al", "As", "As", "As", "As", "As", "As", "Al", "Al", "Al", "Al", "Al", "Al", "As", "As", "As", "As", "As", "As", "Al", "Al", "Al", "Al", "Al", "Al", "As", "As", "As", "As", "As", "As", "Al", "Al", "Pt", "Pt", "Al", "Al", "Pt", "Pt", "Al", "Al", "Al", "Al", "Al", "Pt", "Al", "Pt", "Al", "Pt", "Al", "Pt", "Al", "Al", "Al", "Al", "Al", "Al", "Al", "Al", "Al", "Al", "Al", "Al", "Pt", "Pt", "Pt", "Pt", "Al", "Al", "Al", "Al", "Al", "Al", "Al", "Al", "Pt", "Pt", "Pt", "Pt", "Al", "Al", "Al", "Al", "Al", "Al", "Al", "Al", "Pt", "Pt", "Pt", "Pt"], "cartesian_positions_angstrom": [[-8.615, 13.944, -15.395], [-4.642, 6.007, -15.546], [-7.68, 8.941, -15.466], [-10.683, 11.954, -15.322], [-3.142, 10.468, -15.501], [-2.636, 7.989, -15.499], [-6.146, 13.436, -15.314], [0.376, 5.063, -15.318], [-0.077, 7.573, -15.34], [-5.649, 10.932, -15.399], [2.85, 4.393, -15.145], [-1.563, 2.957, -15.116], [1.435, 3.011, -13.696], [-1.336, 6.424, -13.574], [-4.193, 9.391, -13.535], [-9.569, 12.843, -13.261], [-7.135, 12.369, -13.332], [-3.749, 6.973, -13.435], [-6.154, 7.477, -13.54], [-9.138, 10.422, -13.328], [-6.669, 9.895, -13.313], [-0.621, 4.13, -13.076], [-3.193, 4.173, -12.985], [0.023, 0.281, -12.885], [-8.062, 14.203, -11.528], [-0.012, 6.094, -11.423], [-0.112, 2.213, -11.396], [-8.009, 9.159, -11.257], [-3.945, 10.566, -11.26], [-3.949, 5.853, -11.238], [1.958, 2.05, -10.047], [-6.096, 13.961, -10.02], [-6.007, 9.974, -9.932], [-1.939, 6.068, -9.908], [1.946, 6.067, -9.928], [-5.946, 6.024, -9.867], [-10.036, 12.023, -8.651], [-6.106, 12.001, -8.536], [2.001, 4.016, -8.55], [-1.99, 4.042, -8.489], [-5.945, 8.028, -8.452], [-2.008, 8.043, -8.458], [0.008, -0.008, -7.159], [-4.03, 12.046, -7.138], [-8.095, 12.035, -7.113], [0.014, 3.998, -7.091], [-3.992, 4.025, -7.081], [-3.975, 8.035, -7.021], [-8.043, 10.03, -5.693], [-8.032, 14.051, -5.701], [-4.011, 6.015, -5.646], [-4.014, 10.069, -5.667], [0.012, 1.979, -5.689], [0.005, 6.016, -5.676], [-6.021, 6.021, -4.257], [-6.021, 10.034, -4.257], [-2.007, 2.007, -4.257], [-2.007, 6.021, -4.257], [-10.034, 10.034, -4.257], [2.007, 2.007, -4.257], [-6.021, 8.028, -2.838], [-6.021, 12.041, -2.838], [-2.007, 4.014, -2.838], [-2.007, 8.028, -2.838], [-10.034, 12.041, -2.838], [2.007, 4.014, -2.838], [-4.014, 4.014, -1.419], [-4.014, 8.028, -1.419], [0.0, 0.0, -1.419], [0.0, 4.014, -1.419], [-8.028, 8.028, -1.419], [-8.028, 12.041, -1.419], [-4.014, 6.021, 0.0], [-4.014, 10.034, 0.0], [0.0, 2.007, 0.0], [0.0, 6.021, 0.0], [-8.028, 10.034, 0.0], [-8.028, 14.048, 0.0], [-2.007, 2.007, 1.419], [-2.007, 6.021, 1.419], [-10.034, 10.034, 1.419], [2.007, 2.007, 1.419], [-6.021, 6.021, 1.419], [-6.021, 10.034, 1.419], [-2.007, 4.014, 2.838], [-2.007, 8.028, 2.838], [-10.034, 12.041, 2.838], [2.007, 4.014, 2.838], [-6.021, 8.028, 2.838], [-6.021, 12.041, 2.838], [0.0, 0.0, 4.257], [0.0, 4.014, 4.257], [-8.028, 8.028, 4.257], [-8.028, 12.041, 4.257], [-4.014, 4.014, 4.257], [-4.014, 8.028, 4.257], [0.01, 2.001, 5.677], [0.006, 6.018, 5.647], [-8.028, 10.038, 5.705], [-7.992, 14.035, 5.692], [-4.054, 6.022, 5.669], [-4.014, 10.05, 5.697], [-2.017, 5.985, 7.018], [2.0, 5.998, 7.079], [-10.01, 14.027, 7.093], [-6.016, 10.105, 7.126], [-6.033, 6.041, 7.144], [-6.006, 14.031, 7.171], [-2.023, 4.017, 8.452], [-2.018, 7.952, 8.453], [1.993, 3.993, 8.486], [-10.018, 12.041, 8.558], [-5.994, 8.115, 8.55], [-6.0, 12.039, 8.68], [-0.008, 7.958, 9.857], [-0.028, 0.041, 9.928], [-0.04, 3.947, 9.89], [-3.963, 8.014, 9.941], [-7.939, 8.116, 10.06], [-8.07, 12.08, 10.085], [0.184, 5.958, 11.219], [-4.579, 5.946, 11.248], [-3.174, 10.008, 11.296], [-8.203, 14.159, 11.422], [-0.036, 2.016, 11.399], [-8.181, 10.07, 11.607], [-6.32, 13.996, 12.97], [1.904, 5.202, 12.917], [1.92, 2.63, 13.072], [-3.925, 8.717, 13.376], [-4.44, 11.162, 13.451], [-1.505, 8.188, 13.511], [-1.012, 5.782, 13.368], [-6.858, 11.575, 13.429], [-6.393, 9.144, 13.453], [-3.43, 6.239, 13.524], [-0.373, 3.378, 13.522], [-9.087, 12.581, 13.753], [3.053, 3.58, 15.112], [-10.437, 11.172, 15.247], [-4.938, 7.654, 15.462], [-1.553, 2.103, 15.257], [0.945, 1.63, 15.297], [-7.453, 8.146, 15.459], [-2.006, 4.643, 15.417], [-4.484, 5.145, 15.476], [-5.969, 12.671, 15.484], [0.004, 6.652, 15.465], [-2.956, 9.671, 15.554], [-7.947, 10.617, 15.547], [-1.488, 8.125, 17.576], [-4.476, 11.177, 17.592], [-7.479, 14.214, 17.404], [1.533, 5.106, 17.389], [-6.495, 9.162, 17.615], [-9.492, 12.185, 17.424], [-0.46, 3.101, 17.364], [-3.48, 6.156, 17.568], [-6.997, 11.696, 17.606], [2.059, 2.636, 17.34], [-0.972, 5.597, 17.546], [-4.0, 8.654, 17.597], [-5.014, 7.626, 19.7], [-7.973, 10.649, 19.713], [1.051, 1.634, 19.47], [-2.003, 4.607, 19.621], [-5.967, 12.681, 19.71], [3.1, 3.658, 19.44], [0.046, 6.671, 19.6], [-2.979, 9.661, 19.699], [-10.467, 11.177, 19.572], [-1.46, 2.118, 19.497], [-4.487, 5.14, 19.662], [-7.505, 8.148, 19.746], [-4.484, 11.161, 21.87], [-7.417, 14.19, 21.753], [1.55, 5.136, 21.621], [-1.482, 8.141, 21.754], [-9.448, 12.191, 21.698], [-0.412, 3.14, 21.604], [-3.484, 6.148, 21.768], [-6.525, 9.156, 21.894], [2.117, 2.647, 21.541], [-0.955, 5.648, 21.685], [-4.008, 8.655, 21.784], [-6.977, 11.673, 21.843]]}}], "notes_on_the_results": {"notes": ["the search could add or remove atoms at the chemical potentials given, as if from a reservoir, and the interface energy includes what that gained; had the two crystals been their only source, with pure elements left over, the same cells would give 1.32 J/m², or less if those elements reacted in turn"]}, "run_times": ["structure search with the learned potential PET-MAD, 4 runs (122 to 186 atoms): 511 to 819 s each on 16 vCPUs (AMD EPYC, Intel Xeon).", "r²SCAN relaxation in our DFT code, 3 runs (122 to 186 atoms): 162 to 237 s each on 16 vCPUs (AMD EPYC).", "r²SCAN single point in our DFT code (122 atoms): 461 s on 16 vCPUs (AMD EPYC).", "r²SCAN single point in our DFT code, 2 runs (182 to 186 atoms): 173 to 198 s each on 16 vCPUs (AMD EPYC)."]}